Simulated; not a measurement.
{"formula": "Ba2YO4", "space_group": "I4/mmm", "property": "band gap", "method": {"name": "HSE06, without phonons or spin–orbit coupling", "program": "dft", "known_error": "We have no test on such magnets, and in our tests on 44 magnetic insulators of 3d metals HSE06 missed the measured gap by 0.7 eV on average."}, "notes": ["HSE06's band edges were sought on its k-mesh, at points where the ground state's bands lie at or near their edges, and where its own levels pointed to a narrower gap. So a place that symmetry doesn't fix is usually taken from those bands, and is only rough.", "Coordinates of k are in the reciprocal axes of the conventional cell.", "The remaining notes are on the crystal's structure and ground state.", "Without a U, r²SCAN can turn an insulating oxide or halide with moments into a metal.", "r²SCAN can give a metal moments that are too large, or that the real one lacks, and can choose the wrong order."], "structure": {"cell": {"a": 4.39, "c": 13.344}, "sites": [["Ba", "4e", 0, 0, 0.3578], ["Y", "2a", 0, 0, 0], ["O", "4c", 0, 0.5, 0], ["O", "4e", 0, 0, 0.1688]], "relaxed_in": "r²SCAN", "starting_structure": "a calculated one from the Alexandria database"}, "values": {"band_gap_eV": 0.49, "gap_type": "direct", "valence_top_at": "near k = (0, 0, 0.78)", "conduction_bottom_at": "near k = (0, 0, 0.78)", "least_direct_gap_eV": 0.49, "sizes_of_the_largest_moments_within_atomic_spheres_μB": {"O": 0.44}}, "ground_state": {"method": "r²SCAN", "program": "dft", "energy_above_hull_meV_per_atom": 117, "band_gap_eV": 0.0, "magnetic_order": "ferromagnetic"}, "notes_on_the_results": {"notes": ["Both edges belong to the minority spin.", "The valence bands are as high at the zone-boundary point k = (0, 0, 1), to within 0.01 eV."]}, "run_times": {"this_property": ["HSE06 single point with band energies, 4 runs (7 atoms, 147 k-points, spin-polarised): from 31 s (bands at 3 k-points) to 38 s (bands at 6 k-points) on 16 vCPUs (AMD EPYC), summing to 2.2 min."]}}